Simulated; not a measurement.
{"formula": "Sr2CuSi2O7", "space_group": "P-42_1m", "property": "magnetic ordering temperature, exchange couplings and magnons", "method": {"name": "r²SCAN fit to collinear orders' energies, with a classical Monte Carlo", "program": "The DFT code and UppASD 6.0.2", "known_error": "On insulators in our tests, it came within a quarter of the measured ordering temperature for 8 of 17, and was mostly too high."}, "notes": ["The couplings are from the energies of collinear orders, with the relaxed crystal held. 13 runs were made, in cells of up to 48 atoms. The k-meshes have 12 to 27 points.", "The Curie–Weiss temperature is much rougher than an ordering temperature, and can have the wrong sign where couplings compete.", "With the same couplings, quantum spins S would have mean-field and Curie–Weiss temperatures (S + 1)/S times as large as these classical ones.", "The remaining notes are on the crystal's structure and ground state.", "r²SCAN can choose the wrong magnetic order, or give one to a crystal that really has none."], "caution": "Some of these results are doubtful; see the notes after them.", "values": {"neel_temperature_K": null}, "structure": {"cell": {"a": 8.126, "c": 5.047}, "sites": [["Sr", "4e", 0.1662, 0.6662, 0.4918], ["Cu", "2a", 0, 0, 0], ["Si", "4e", 0.3637, 0.8637, 0.0364], ["O", "2c", 0, 0.5, 0.8488], ["O", "4e", 0.3651, 0.8651, 0.7194], ["O", "8f", 0.081, 0.1931, 0.8219]], "relaxed_in": "r²SCAN", "starting_structure": "a calculated one from the Materials Project"}, "ground_state": {"method": "r²SCAN", "program": "dft", "energy_above_hull_meV_per_atom": 37, "magnetic_order": "antiferromagnetic"}, "notes_on_the_results": {"notes": ["This fit gave KCuF₃ five times its measured temperature, so with spins on Cu none of the figures below is given as a value.", "They are fitted to E = −Σ J e·e over pairs of unit vectors, so a positive J favours parallel spins. There are 4 couplings, out to 8.1 Å, which take in those of longer bonds. Of the couplings, 2 are too small to tell from none, and taken as none. The fit misses the energies by 0.05 meV per spin, where those energies span 3.7 meV per spin. So large a misfit could hide weak couplings that matter, so the results are rough. The spins are Cu 1.0 μB, by the orders' net moments.", "The chief couplings in meV, each with the first atom's number of such neighbours and how their spins lie: Cu–Cu −0.89 (4 at 5.75 Å, opposed), −0.01 (8 at 7.65 Å, opposed).", "All of one atom's couplings add up to: Cu +3.68 meV. In such a sum each counts as positive where it favours this order. In the model, parallel spins lie 3.7 meV per spin above this order, with the structure held.", "In the model this order is stable against every small turn, so no spiral, canting or other order lies lower.", "In a classical Monte Carlo (UppASD) it orders at 8.2 K, against 14 K in mean field. The Curie–Weiss temperature is −14 K.", "Magnons, by UppASD's linear spin-wave theory without anisotropy: their band is 7.4 meV wide, and long waves travel at 4.5 km/s in the fastest direction and 0.95 in the slowest.", "The remaining notes are on the crystal's structure and ground state.", "Without a U, the gap in r²SCAN of a compound with moments on an open d shell can be several times too narrow."]}, "run_times": {"this_property": ["r²SCAN single point, 3 runs (spin-polarised): from 22 s (24 atoms, 24 k-points) to 70 s (48 atoms, 12 k-points) on 4 vCPUs (AMD EPYC), summing to 2.3 min.", "r²SCAN single point, 10 runs (48 atoms, spin-polarised): from 23 s (16 k-points) to 83 s (3×3×3 k-mesh) on 16 vCPUs, summing to 7.1 min.", "UppASD, classical Heisenberg Monte Carlo temperature scan with the model's ground state and spin waves (2 spins and 12 couplings per cell, supercells of some thousands of spins): 14 s on 16 vCPUs (Intel Xeon).", "Together these used 2.1 vCPU-hours."]}}